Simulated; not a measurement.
{"fragment": "Si2Cl6", "formula": "Si2Cl6", "covered_by": "Si*, 18 in the cell, or 15.6 a nm²", "face": "NiSi₂(111)", "about": "Part of a network of reactions for the thermal atomic layer deposition of NiSi2 on itself. The slab was cut from the crystal at rev-vdW-DF2's lattice (a = 5.437 Å), and is 10.9 Å thick, with its lowest 50% of atoms held and Si outermost. In rev-vdW-DF2 it had the lowest surface energy of 18 endings of 9 low-index faces that aren't polar, each in its smallest cell, at chemical potentials midway between those of the film's equilibria with its two neighbouring solids. In rev-vdW-DF2's tests of this slab with Cl, CO and an adatom, a finer k-mesh than the energies' moved an energy of adsorption by up to 0.02 eV (2.5%), a wider cell (where the site was the same) by 0.009 eV (1.1%), and more held layers by 0.01 eV (1.2%), where the percentages are of those energies' mean size.", "method": "Plane-wave PAW DFT in our DFT code. rev-vdW-DF2 made the structures and vibrations, from starts that learned potentials proposed, and r²SCAN+rVV10, optB88-vdW and RPBE are single points on those structures. optB88-vdW is close kin to rev-vdW-DF2, so their agreement shows little. RPBE has no dispersion, so it binds large fragments too weakly, to the slab and to each other. A star marks what is adsorbed. Energies are electronic, with no zero-point energy unless they say so. PET-MAD ran with D3 dispersion. The slab is Ni36Si72, with its lowest 54 atoms held, in a cell of 1.15 nm² by 32.5 Å, with a dipole correction. Its k-mesh is 2×2 shifted for structures and 3×3 shifted for energies, which are extrapolated from a Gaussian smearing of 0.2 eV. Each energy had a search for lower electronic states. rev-vdW-DF2's also tested for a magnet, and the other methods have spin only where it found one. In a bond or a structure the slab's atoms are marked (s) and the layer's (l), and z is from the slab's highest atom under the layer alone. Atoms count as bonded within 1.22 times the sum of their covalent radii plus 0.1 Å, and hollows of different stacking aren't told apart. Wavenumbers are with the slab held still, so by the reduced mass the stretch of a bond to one of its atoms is too low, by up to about half where that atom is much the lighter. The layer is held still too, so the stretch of a heavy atom's bond to one of its light atoms can be several times too low. The layer serves as the surface. Its atoms stay near their places in the lowest arrangement found in which all touch the slab, and none of the slab's moves by over about 1.8 Å. Each energy is taken against that layer alone. Whatever the equation names is added to the whole layer. Whether such a layer would form, or last at a process's temperature, isn't tested here.", "the_layer_alone_in_rev-vdW-DF2": {"copies_by_their_bonds": {"Si to 1 Ni and 3 Si": 9, "Si to 1 Si": 9}, "contacts_of_bonding_length_between_copies": {"Si–Si": 27}}, "known_errors": ["Against 9 binding energies of H, O and small molecules on Ru, Rh and Ir, derived from measurements, the mean absolute error was 0.33 eV (29% of the mean size) in rev-vdW-DF2, 0.49 (43%) in r²SCAN+rVV10, 0.33 (29%) in optB88-vdW and 0.29 (25%) in RPBE. In rev-vdW-DF2, all of them were too strong. RPBE's error is mostly that of NH₃ and two alkanes, which it binds too weakly or not at all. In rev-vdW-DF2, 7 differences between them of over 0.2 eV (0.61 on average) were 25% off, and 100% had the right sign. So rev-vdW-DF2 missed our pass mark (0.2 eV and 25%, with differences under 50% off and 85% right in sign). Trends between faces are barely tested. No measured case had a halogen, a precursor or a large ligand, or was on Mo or a compound.", "That check is of clean faces. Among spectators only two values were checked, water's binding among O on Ru and CO's barrier to burning among O on Rh (with 0.44 of a layer, against the measured 0.5), and the mean absolute error was 0.18 eV (20% of the mean size) in rev-vdW-DF2, 0.33 (37%) in r²SCAN+rVV10, 0.18 (21%) in optB88-vdW and 0.27 (30%) in RPBE. These are too few for a pass.", "A lower arrangement may exist. A fragment that is no step's reactant has seldom had such a start.", "Of 161 random states and tops on covered faces, a search twice as long from another seed found one lower by over 0.1 eV for 29 (18%), by 1.12 eV at most, and only a higher one for 25. It found one for 1 of the 2 that had none.", "In 14 random cases with no spin in the narrower cells, VASP's r²SCAN+rVV10 gave the saddles' heights over their two ends within 0.008 eV of this program's on average (1.0% of their mean size), and 0.04 eV at worst."], "search": "The learned potential PET-MAD relaxed 112 starts, and then 96 changes to the lowest. The starts brought the free molecule down onto the layer, so a lower form may lie behind a barrier. Another learned potential relaxed the lowest again, with more starts. DFT relaxed 5 of the proposed structures.", "reaction": "Si2Cl6(g) → Si2Cl6*", "its_energy_eV": {"covered": {"rev-vdW-DF2": -0.45, "r²SCAN+rVV10": -0.47, "optB88-vdW": -0.6, "RPBE": 0.43, "range": "1.03 eV, 211% of their mean size (0.15 eV without RPBE)", "signs": "differ, but only by RPBE's"}, "clean": {"rev-vdW-DF2": -0.49, "r²SCAN+rVV10": -0.51, "optB88-vdW": -0.65, "RPBE": 0.38}}, "rise_from_the_clean_face_eV": {"rev-vdW-DF2": 0.05, "r²SCAN+rVV10": 0.04, "optB88-vdW": 0.05, "RPBE": 0.05, "range": "0.01 eV, of values near zero (0.01 eV without RPBE)", "signs": "agree"}, "in_rev-vdW-DF2": {"bonded": "no bond to the slab", "bonded_on_the_clean_face": "no bond to the slab", "bonds_to_the_slab_Å": "none, and the nearest contact is 3.63 Å", "own_bonds_Å": {"Cl1–Si2": 2.05, "Si2–Cl3": 2.05, "Si2–Cl4": 2.05, "Si2–Si5": 2.37, "Si5–Cl6": 2.05, "Si5–Cl7": 2.05, "Si5–Cl8": 2.05}, "bader_charge_e": -0.09, "bader_charges_e": {"Cl1": -0.71, "Si2": 2.14, "Cl3": -0.73, "Cl4": -0.74, "Si5": 2.14, "Cl6": -0.71, "Cl7": -0.74, "Cl8": -0.73}, "work_function_eV": {"the_layer_alone": 4.77, "with_it": 4.64}, "wavenumbers_cm-1": "8 14 17 18 26 27 31 78 79 113 113 129 161 165 195 198 224 324 428 556 560 562 579 582", "structure_Å": "Cl1 0.00 0.00 8.72; Si2 0.35 0.58 6.79; Cl3 1.44 -0.88 5.84; Cl4 -1.45 0.81 5.83; Si5 1.55 2.62 6.78; Cl6 1.90 3.22 8.71; Cl7 0.46 4.07 5.82; Cl8 3.34 2.38 5.82"}, "run_times": ["a search for a fragment's layers with the learned potential PET-MAD (129 atoms): 3,088 s on 16 vCPUs (AMD EPYC).", "anneals by molecular dynamics, and relaxations with a learned potential, and not DFT (126 atoms): 99 s on one shared H100.", "relaxations with a learned potential, and not DFT, 2 runs (126 to 134 atoms): 1 to 8 s each on one shared H100.", "rev-vdW-DF2 relaxation of a slab in our DFT code, 6 runs (126 to 134 atoms): 89 to 779 s each on 16 vCPUs (AMD EPYC, Intel Xeon).", "rev-vdW-DF2 single point on a slab in our DFT code, with a search for lower electronic states, 4 runs (126 to 134 atoms): 61 to 525 s each on 16 vCPUs (AMD EPYC, Intel Xeon).", "a search for a fragment's poses with the learned potential PET-MAD (134 atoms): 942 s on 16 vCPUs (Intel Xeon).", "r²SCAN+rVV10 single point on a slab in our DFT code, with a search for lower electronic states, 2 runs (126 to 134 atoms): 210 to 257 s each on 16 vCPUs (AMD EPYC).", "optB88-vdW single point on a slab in our DFT code, with a search for lower electronic states, 2 runs (126 to 134 atoms): 76 to 178 s each on 16 vCPUs (AMD EPYC, Intel Xeon).", "RPBE single point on a slab in our DFT code, with a search for lower electronic states, 2 runs (126 to 134 atoms): 45 to 98 s each on 16 vCPUs (AMD EPYC, Intel Xeon).", "rev-vdW-DF2 force constants of an adsorbate by finite differences in our DFT code, 2 runs (134 atoms): 538 to 545 s each on 16 vCPUs (AMD EPYC)."]}